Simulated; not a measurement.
{"formula": "NaPbB5O9", "space_group": "P2_1/c", "property": "point defect", "of": {"defect": "Bi on Pb's site"}, "method": {"name": "HSE06 supercell at one k-point, with the atoms held where r²SCAN left them after a search in PBEsol, and corrected for its size", "program": "VASP 6.6.1, with our DFT code for the band gap and the permittivities, and pydefect 0.10.1 for the correction"}, "notes": ["Charges from +1 to −3 were calculated, in a supercell of 128 atoms whose images lie 9.4 Å apart. There, at one mean-value k-point, away from Γ, VASP relaxed 20 defect structures with PBEsol, and then, with r²SCAN, the best at each charge that the defect held. A relaxation stops, often at its first step in the second functional, once it is predicted to gain under 4 meV more in the first or 8 meV in the second, and that gain is counted. One that runs out of steps may have up to 50 meV left. The size correction (after Kumagai and Oba) uses a static permittivity of 6.2 to 10.6 by axis.", "Spin–orbit coupling is left out, and could move a level in the 6p shell of Bi by half an eV or more, though hardly one in its 6s shell.", "In such a compound of Pb, HSE06's gap may be too wide as well as too narrow, and the levels' depths err with it.", "The remaining notes are on the crystal's structure and ground state.", "The gap in r²SCAN is typically 20 to 30% too narrow, by our tests.", "With spin–orbit coupling a gap in r²SCAN is usually too narrow, so it needn't be nearer the real one than the gap without."], "caution": "Some of these results are doubtful; see the notes after them.", "structure": {"cell": {"a": 6.525, "b": 13.067, "c": 8.594, "beta": 104.74}, "sites": [["Na", "4e", 0.0351, 0.0886, 0.3704], ["Pb", "4e", 0.4107, 0.7112, 0.4442], ["B", "4e", 0.0449, 0.1516, 0.8535], ["B", "4e", 0.0806, 0.2455, 0.1178], ["B", "4e", 0.2934, 0.5516, 0.7538], ["B", "4e", 0.3349, 0.1129, 0.7257], ["B", "4e", 0.4105, 0.562, 0.1314], ["O", "4e", 0.0044, 0.6733, 0.4933], ["O", "4e", 0.0107, 0.7436, 0.7556], ["O", "4e", 0.0828, 0.5636, 0.7211], ["O", "4e", 0.2463, 0.1934, 0.6024], ["O", "4e", 0.267, 0.1287, 0.8706], ["O", "4e", 0.2722, 0.0139, 0.6492], ["O", "4e", 0.3334, 0.6526, 0.0731], ["O", "4e", 0.3715, 0.0426, 0.3181], ["O", "4e", 0.4309, 0.6264, 0.7312]], "relaxed_in": "r²SCAN", "starting_structure": "a measured one from the Crystallography Open Database"}, "values": {"host_band_gap_eV": 5.95, "stable_charges": null, "transition_levels": [{"charges": "+1/0", "above_valence_band_eV": 3.93, "below_conduction_band_eV": 2.01}, {"charges": "0/-1", "above_valence_band_eV": 4.73, "below_conduction_band_eV": 1.21}, {"charges": "-1/-3", "above_valence_band_eV": null, "below_conduction_band_eV": null}]}, "ground_state": {"method": "r²SCAN", "program": "our DFT code", "energy_above_hull_meV_per_atom": 0, "magnetic_order": "none"}, "notes_on_the_results": {"notes": ["VASP then ran HSE06 on five of the defect's structures and on the perfect cell, with the atoms held. Those are the states that were stable in r²SCAN or might become so, and the hybrid hasn't tested any other charge. The valence-band top is the perfect cell's highest level, moved by r²SCAN's step from its k-point to the true top, and the gap of 5.9 eV is HSE06's by our DFT code. These values leave out spin–orbit coupling, which narrows the ground state's gap by 0.43 eV.", "The study in r²SCAN has these doubts. At a charge of −3, but for the move of the conduction-band bottom to HSE06's, electrons are bound hardly more deeply than in the perfect crystal, if at all, and may lie on the host. So that charge isn't counted. Whether a charge more negative than −1 is stable isn't known, since that turns on an energy that this method can't give. The hybrid ran only on its structures, so a level beside a charge of −3 isn't settled here either.", "As the Fermi level rises through the gap, the defect's charge seems to go from +1 to 0, then −1, then −3. (+1/0) lies 3.93 eV above the valence-band top and 2.01 eV below the conduction-band bottom. (0/−1) lies 4.73 eV above the valence-band top and 1.21 eV below the conduction-band bottom. (−1/−3) isn't settled, and came out 4.79 eV above the valence-band top and 1.15 eV below the conduction-band bottom. It takes more than one electron at once, but there the charge −2 lies 0.08 eV higher, so near that a negative U isn't shown.", "Counting from the valence-band top, the study from r²SCAN's energies, in the same gap, has (+1/0) at 3.97 eV; (0/−1) at 4.78 eV; (−1/−3) at 4.79 eV. Not all of that study's levels are settled.", "At a charge of +1, it has 4 O at 2.12 to 2.67 Å, where Pb had 4 O at 2.22 to 2.68 Å. At a charge of 0, with one unpaired electron and 83% of the atoms' spin on one Bi, it has 4 O at 2.24 to 2.78 Å, where Pb had 5 O at 2.22 to 2.76 Å (of which 1 O is now 2.92 Å away). At a charge of −1, it has 7 O at 2.51 to 3.06 Å and 1 B at 2.71 Å, where Pb had 6 O at 2.22 to 2.83 Å, and lies 0.4 Å off the site, and one O atom has moved 0.8 Å away from the defect's site. At a charge of −3, it has 2 O at 2.32 to 2.65 Å and 1 B at 2.54 Å, where Pb had 4 O at 2.22 to 2.68 Å (of which 3 O are now 2.96 to 4.39 Å away), and lies 2.3 Å off the site.", "No charge more positive than +1 was calculated, so this Bi was never pentavalent, and a level may be missing low in the gap. At a charge of −3 it has moved so far that it is really an interstitial beside a vacancy. Only the nearest neighbours are listed, so longer bonds may be left out.", "The remaining notes are on the crystal's structure and ground state.", "The ground state's band edges weren't searched for again with spin–orbit coupling, so its gap with that may be too wide."], "on_the_method": {"known_error": "Twenty donors' levels were 0.13 eV from measured ones on average, but the eight deeper than 0.1 eV were 0.3 off and the worst 1.2."}}, "run_times": {"this_property": ["Our DFT code, r²SCAN single point (64 atoms, 20 k-points): 11 s on 16 vCPUs (AMD EPYC).", "Our DFT code, HSE06 single point with band energies (64 atoms, 8 k-points, bands at 1 k-point): 4.0 min on 32 vCPUs (AMD EPYC).", "Our DFT code, r²SCAN single point with band energies (64 atoms, 45 k-points, bands at 4 k-points): 17 s on 16 vCPUs (AMD EPYC).", "Our DFT code, r²SCAN DFPT Γ-point phonons, permittivity and Born charges with their ground state (64 atoms, 20 k-points, further k-points of its own for the field's response): 5.8 min on 16 vCPUs (AMD EPYC).", "pydefect, finite-size charge corrections, 25 runs: 2 to 4 s each on 4 vCPUs, summing to 73 s.", "Its runs, timed or not, include those on the perfect crystal, and the semilocal search for the defect's structures."]}}